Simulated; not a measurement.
{"title": "Selective deposition: a molecule's loss from a full layer of Hacac [acetylacetone (enol)] on bare W(110), by H₂ [hydrogen]", "notation": "A star marks what is bound to the surface. Where an atom or a bond is called the face's, it may be the layer's.", "scope": "Only a few sorts of loss were searched, and “the by-product” is whatever leaves the layer. The co-reactant has to react within the layer. Any that splits elsewhere on the metal and diffuses in is left out. No other isomer of what leaves was searched.", "series": [{"series": "Selective deposition: a molecule's loss from a layer of Hacac [acetylacetone (enol)] on each surface, by H₂ [hydrogen]", "what_changes": "the surface"}, {"series": "Selective deposition: a molecule's loss from a layer of each inhibitor on bare W(110), by H₂ [hydrogen]", "what_changes": "the inhibitor"}, {"series": "Selective deposition: a molecule's loss from a layer of Hacac [acetylacetone (enol)] on bare W(110), by each co-reactant", "what_changes": "the co-reactant"}], "method": {"slab": "The slab was cut from the bulk crystal, with 4 atomic layers. The lowest 2 are held at the bulk's places. Its pattern was then repeated in a wider cell. It carries a layer of C₅H₇O₂ from Hacac, held by C–W and O–W bonds (Hacac → C₅H₇O₂* + ½ H₂), with 4 in the cell, or 2.7 per nm². Learned potentials proposed that packing, and it's full by our own criterion. For each sort of loss up to three molecules were tried, from the half that the potential finds better held (or the nearest pairs, for a disulfide), and the easiest is given. A weaker one may go sooner, and the last ones later. For this record DFT relaxed all but the 42 held atoms of the slab's 140 (W₈₄C₂₀H₂₈O₈), in a periodic cell of 12.94 by 12.94 Å at 118° (1.48 nm²) that is 27.5 Å high.", "dft": "Plane-wave PAW DFT, with a cutoff of 540 eV (around which the plane waves fade out), a 2×2 mesh of k-points shifted from Γ by 0.5 and 0.5 of a step, Gaussian smearing of 0.2 eV and a dipole correction. Each gas is one molecule in a box, at the same cutoff. Structures were converged on r²SCAN+rVV10's own forces, to 0.03 eV/Å unless a doubt says otherwise, by our optimiser, in which a learned potential only chooses the next point. Each energy is then a single point with a search for lower electronic states, magnetic ones included. The values in optB88-vdW, rev-vdW-DF2 and RPBE are such single points on r²SCAN+rVV10's structures, and not those methods' own minima or saddles. RPBE has no dispersion term, so can put a state that dispersion binds, as it does a large adsorbed molecule, far too high.", "search_for_poses": "The bound state is the lowest unreacted one that the searches for reactions met, so only places near the reacting sites were tried.", "search_for_reactions": "The sorts of reaction were chosen by rule, from the molecule's groups and the face's sites. Each was searched with the potential PET-MAD (PET-MAD-S 1.6, learned from r²SCAN without spin), with D3(BJ) added, from many docked starts at a few sites of each kind, by climbing from half-made bonds and by driving them. DFT followed the likeliest paths of the likeliest sorts, going by their tops and by how firmly their products are held. A product is its own path's, and a lower one may lie at another site. A saddle has a negative curvature in DFT, and was followed down on both sides. No barrier was searched for between the gas, the bound state and a path's own start. A lower path, or another reaction altogether, may exist.", "warnings": "The optimiser's points go through the program's interface for dynamics, which can warn of a trajectory's energy whenever the search jumps to an unrelated structure. A real change of electronic state at a given structure shows against its single point, and is then listed as a doubt.", "states": "All of these are r²SCAN+rVV10's, unless a key names another method. An atom's number is its place in the cell, and a bonded neighbour is any atom within about 1.3 times the sum of the covalent radii, which at a saddle can be a mere contact. Energies count from the surface before the step, with any arriving gas far away. An imaginary wavenumber is from DFT's curvature along a direction that the optimiser's model gave, so its size is a lower limit. Where a molecule has no bound empty level, its LUMO is a state of its box. The dipole is the whole cell's, and is positive where its positive end is on top. Lists of vibrations hold the other atoms still, and so can give a smaller imaginary one. Positions are those of the molecule and the atoms that hold it, with the vacuum along +z."}, "known_errors": ["This method's transition states missed our check against measurements: r²SCAN+rVV10 put 18 of 19, mostly of small molecules on silicon and metals, lower against the gas than experiments do, and was off by 0.38 eV on average (76% of their mean size, or 3.7 decades in a rate at 250 °C), and rev-vdW-DF2 by 0.30 eV (59%). A second check judged r²SCAN+rVV10's mean errors by pass marks that we fixed beforehand. Its measurements are mostly of small molecules, and its desorptions mostly of weakly bound ones, near 200 K. The 55 free-energy barriers to desorption from metals were 22% off, mostly too high, which passes, but is no better than guessing one value for all (rev-vdW-DF2 was 30% off, mostly too low, and misses). Without Au and Ag r²SCAN+rVV10's error is 32%, which would miss. The 31 on bare oxides and graphite were 18% off, which passes (rev-vdW-DF2 was 29% off, and misses). The 20 prefactors of desorption were 1.5 decades off, mostly too high, which only just passes, but is no better than guessing one value for all. The 16 free-energy barriers to a first reaction on metals were 26% off, mostly too low, which misses (rev-vdW-DF2 was 26% off, mostly too low, and misses). The 14 free-energy barriers to a layer's decomposition on metals were 51% off, mostly too high, which misses, and is no better than guessing one value for all (rev-vdW-DF2 was 50% off, and misses). The worst was four times too high, in a perfect layer that left its fragments no free site, and 3 more layers gave no value. The 10 chances that a precursor reacts at a collision were 4.2 decades off, too high in 8, which misses, and is no better than guessing one value for all (rev-vdW-DF2 was 4.0 decades off, too high in 8, and misses). About half of those references are our estimates from the dose that saturates a face, whereas the calculation is for its best site. The 12 chances that H₂ or CH₄ reacts at a collision with a metal were 1.6 decades off, too high in 12, which passes (rev-vdW-DF2 was 1.0 decades off, too high in 10, and passes). The 43 full layers' densities were 27% off, which misses. On metals the outcome was right for 42 of 43 molecules that react on heating, and 18 of 27 that leave whole, which misses. Another 5 of its slowest cases hadn't ended. No rate was checked for a precursor of Mo, Ru or Hf, on a native oxide, or for any precursor on a layer.", "Outside the rates, energies are electronic ones, extrapolated to no smearing, with no zero-point, thermal or entropy terms and no spin–orbit coupling. They hold for this slab and coverage, and the slab's size wasn't varied for this case.", "The layer is one small, perfect patch, and its neighbours' rearranging adds noise to every energy. A molecule beside a gap, a step or an earlier loss may go much sooner. One that has made further bonds to the face or to its neighbours, which this layer leaves out, may go much later.", "These are calculated steps on ideal slabs, and no forecast of whether or where a film grows, even where the methods agree. A rule that we built on such steps called 22 of 50 published cases of selective deposition rightly (44%), where always saying “no selectivity” gets 25."], "doubts": ["Some of these results are doubtful; see the notes after them."], "binding": {"value": {"quantity": "adsorption energy, which is negative where it binds. With its sign turned it's the barrier to desorption, if none lies in the way of adsorption", "eV": {"r²SCAN+rVV10": -0.05, "optB88-vdW": -0.07, "rev-vdW-DF2": -0.05, "RPBE": 0.02}, "agreement": "The slab's 3 methods with dispersion agree on the sign, and span 0.02 eV, about a value near zero."}, "held_by": "no bond or hydrogen bond, going by distances", "shortest_distances_Å": {"its H to the face's H": 2.58}, "states": {"the surface alone": {"bonded_neighbours_Å": {"H121": "C113 1.09", "H138": "C132 1.10"}, "bader_charges_e": {"H121": 0.0, "H138": -0.01}, "work_function_eV": 3.4, "dipole_e_Å": 1.35}, "the free molecule": {"bonded_neighbours_Å": {"H141": "H142 0.74", "H142": "H141 0.74"}, "bader_charges_e": {"H141": 0.0, "H142": 0.0}, "homo_lumo_gap_eV": {"r²SCAN+rVV10": 10.91}}, "the bound molecule": {"bonded_neighbours_Å": {"H121": "C113 1.09", "H138": "C132 1.10", "H141": "H142 0.74", "H142": "H141 0.74"}, "bader_charges_e": {"H121": 0.0, "H138": -0.01, "H141": -0.01, "H142": 0.01, "sum over the atoms from the gas": 0.0}, "work_function_eV": 3.41, "dipole_e_Å": 1.35}}, "vibrations": {"method": "r²SCAN+rVV10, harmonic, with imaginary wavenumbers written as negative", "moving_atoms": "H2", "zero_point_energy_less_the_reactants_eV": 0.04, "wavenumbers_per_cm": [4397, 201, 187, 148, 114, 75]}, "positions_Å": "C113 8.96 -3.99 15.80; H121 9.41 -3.01 15.58; C132 5.69 -1.79 15.68; H138 6.19 -1.59 16.64; H141 8.89 -1.47 18.21; H142 8.69 -1.43 17.50"}, "reactions": [{"sort": "the group's replacement by the co-reactant", "equation": "C₅H₇O₂* + H₂ → Hacac + H*", "reacting_bonds": {"where_the_path's_search_began": "at a W atom bonded to ten W, for the first molecule that was tried", "bonds_to_form": ["H142–O105"], "bonds_to_break": ["H141–H142"], "pairs_that_the_search_drew_together": ["H141–W75"], "bonds_free_to_break_or_stay": ["C100–W77", "O101–W81", "O101–W82", "C102–W76", "C102–W77", "C103–W76", "O105–W76", "O105–W80", "O105–W81"]}, "outcome": "Two saddles were found on the path.", "values": [{"quantity": "barrier, from the bound molecule to the highest saddle", "eV": {"r²SCAN+rVV10": 0.48, "optB88-vdW": 0.7, "rev-vdW-DF2": 0.57, "RPBE": 0.72}, "agreement": "The slab's 3 methods with dispersion span 0.22 eV, or 46% of r²SCAN+rVV10's value."}, {"quantity": "energy of the highest saddle, from the reactants apart", "eV": {"r²SCAN+rVV10": 0.43, "optB88-vdW": 0.63, "rev-vdW-DF2": 0.52, "RPBE": 0.75}, "agreement": "The slab's 3 methods with dispersion agree on the sign, and span 0.20 eV, or 47% of r²SCAN+rVV10's value. RPBE, without dispersion, has the same sign as r²SCAN+rVV10."}, {"quantity": "largest rise to a saddle on the path itself, between the two states that give it in r²SCAN+rVV10", "definition": "The energy of saddle 2 less that of intermediate 1. It's the path's largest rise from a minimum to a later saddle.", "eV": {"r²SCAN+rVV10": 1.67, "optB88-vdW": 1.62, "rev-vdW-DF2": 1.58, "RPBE": 1.47}, "agreement": "The slab's 3 methods with dispersion span 0.09 eV, or 5% of r²SCAN+rVV10's value."}, {"quantity": "reaction energy with all the products on the surface, from the reactants apart", "eV": {"r²SCAN+rVV10": -0.29, "optB88-vdW": -0.09, "rev-vdW-DF2": -0.16, "RPBE": 0.02}, "agreement": "The slab's 3 methods with dispersion agree on the sign, and span 0.20 eV, or 69% of r²SCAN+rVV10's value."}, {"quantity": "reaction energy with the by-product in the gas, from the reactants apart", "eV": {"r²SCAN+rVV10": 2.28, "optB88-vdW": 2.12, "rev-vdW-DF2": 2.05, "RPBE": -0.2}, "agreement": "The slab's 3 methods with dispersion agree on the sign, and span 0.23 eV, or 10% of r²SCAN+rVV10's value. RPBE, without dispersion, has the opposite sign to r²SCAN+rVV10."}, {"quantity": "desorption energy of the by-product, which includes the surface's relaxation afterwards, with no barrier searched for", "eV": {"r²SCAN+rVV10": 2.57, "optB88-vdW": 2.21, "rev-vdW-DF2": 2.21, "RPBE": -0.22}, "agreement": "The slab's 3 methods with dispersion agree on the sign, and span 0.36 eV, or 14% of r²SCAN+rVV10's value. RPBE, without dispersion, has the opposite sign to r²SCAN+rVV10."}], "states": [{"state": "the path's start", "is": "a minimum", "energy_eV": -0.05, "lengths_Å": {"H142–O105": 5.54, "H141–H142": 0.74, "H141–W75": 5.89, "C100–W77": 2.23, "O101–W81": 2.16, "O101–W82": 2.1, "C102–W76": 2.51, "C102–W77": 2.48, "C103–W76": 2.13, "O105–W76": 2.33, "O105–W80": 2.24, "O105–W81": 2.08}, "bonded_neighbours_Å": {"W75": "10 W at 2.59 to 3.11", "W76": "C103 2.13, C102 2.51, O105 2.33, 10 W at 2.59 to 3.17", "W77": "C100 2.23, C102 2.48, 10 W at 2.66 to 3.24", "W80": "C86 2.23, C88 2.61, O105 2.24, 10 W at 2.70 to 3.29", "W81": "O105 2.08, O101 2.16, 10 W at 2.60 to 3.24", "W82": "O101 2.10, 10 W at 2.67 to 3.16", "C100": "O101 1.43, C102 1.46, C99 1.50, W77 2.23", "O101": "C100 1.43, W82 2.10, W81 2.16", "C102": "H109 1.09, C103 1.45, C100 1.46, W77 2.48, W76 2.51", "C103": "O105 1.43, C102 1.45, C104 1.49, W76 2.13", "O105": "C103 1.43, W81 2.08, W80 2.24, W76 2.33", "H141": "H142 0.74", "H142": "H141 0.74"}, "bader_charges_e": {"W75": 0.02, "W76": 0.4, "W77": 0.26, "W80": 0.46, "W81": 0.53, "W82": 0.35, "C100": 0.25, "O101": -1.15, "C102": -0.24, "C103": 0.23, "O105": -1.16, "H141": -0.01, "H142": 0.01, "sum over the atoms from the gas": 0.0}, "work_function_eV": 3.41, "dipole_e_Å": 1.35}, {"state": "saddle 1", "is": "a saddle", "energy_eV": 0.38, "lengths_Å": {"H142–O105": 4.23, "H141–H142": 0.74, "H141–W75": 3.3, "C100–W77": 2.26, "O101–W81": 2.19, "O101–W82": 2.09, "C102–W76": 2.47, "C102–W77": 2.36, "C103–W76": 2.13, "O105–W76": 2.3, "O105–W80": 2.26, "O105–W81": 2.06}, "angles_deg": {"H141–H142–O105": 75, "W76–O105–H142": 71, "W80–O105–H142": 89, "W81–O105–H142": 152}, "imaginary_wavenumber_per_cm": 232, "bonded_neighbours_Å": {"W75": "10 W at 2.60 to 3.12", "W76": "C103 2.13, C102 2.47, O105 2.30, 10 W at 2.59 to 3.16", "W77": "C100 2.26, C102 2.36, 10 W at 2.68 to 3.24", "W80": "C86 2.23, C88 2.61, O105 2.26, 10 W at 2.71 to 3.30", "W81": "O105 2.06, O101 2.19, 10 W at 2.59 to 3.24", "W82": "O101 2.09, 10 W at 2.68 to 3.16", "C100": "O101 1.42, C102 1.47, C99 1.50, W77 2.26", "O101": "C100 1.42, W82 2.09, W81 2.19", "C102": "H109 1.09, C100 1.47, C103 1.47, W77 2.36, W76 2.47", "C103": "O105 1.44, C102 1.47, C104 1.49, W76 2.13", "O105": "C103 1.44, W81 2.06, W80 2.26, W76 2.30", "H141": "H142 0.74", "H142": "H141 0.74"}, "bader_charges_e": {"W75": 0.04, "W76": 0.45, "W77": 0.26, "W80": 0.46, "W81": 0.53, "W82": 0.37, "C100": 0.25, "O101": -1.15, "C102": -0.3, "C103": 0.21, "O105": -1.15, "H141": -0.07, "H142": 0.06}, "work_function_eV": 3.4, "dipole_e_Å": 1.35}, {"state": "intermediate 1", "is": "a minimum", "energy_eV": -1.24, "lengths_Å": {"H142–O105": 2.35, "H141–H142": 2.53, "H141–W75": 1.86, "C100–W77": 2.24, "O101–W81": 2.17, "O101–W82": 2.08, "C102–W76": 2.45, "C102–W77": 2.4, "C103–W76": 2.16, "O105–W76": 2.54, "O105–W80": 2.26, "O105–W81": 2.06}, "bonded_neighbours_Å": {"W75": "H142 1.80, H141 1.86, 10 W at 2.62 to 3.12", "W76": "C103 2.16, C102 2.45, 10 W at 2.57 to 3.15", "W77": "C100 2.24, C102 2.40, 10 W at 2.69 to 3.26", "W80": "H142 1.88, C86 2.24, O105 2.26, 10 W at 2.62 to 3.38", "W81": "O105 2.06, O101 2.17, 10 W at 2.59 to 3.26", "W82": "O101 2.08, 10 W at 2.67 to 3.15", "C100": "O101 1.43, C102 1.47, C99 1.50, W77 2.24", "O101": "C100 1.43, W82 2.08, W81 2.17", "C102": "H109 1.09, C103 1.46, C100 1.47, W77 2.40, W76 2.45", "C103": "O105 1.43, C102 1.46, C104 1.50, W76 2.16", "O105": "C103 1.43, W81 2.06, W80 2.26", "H141": "W75 1.86, W70 2.06, W71 2.07", "H142": "W75 1.80, W80 1.88"}, "bader_charges_e": {"W75": 0.4, "W76": 0.39, "W77": 0.26, "W80": 0.63, "W81": 0.55, "W82": 0.36, "C100": 0.24, "O101": -1.15, "C102": -0.29, "C103": 0.26, "O105": -1.13, "H141": -0.48, "H142": -0.4}, "work_function_eV": 3.45, "dipole_e_Å": 1.31, "other_bonds_since_the_reactants": "W70–H141, W71–H141, W75–H142 and W80–H142 formed"}, {"state": "saddle 2", "is": "a saddle", "energy_eV": 0.43, "lengths_Å": {"H142–O105": 1.24, "H141–H142": 3.61, "H141–W75": 1.88, "C100–W77": 2.28, "O101–W81": 2.18, "O101–W82": 2.09, "C102–W76": 2.64, "C102–W77": 2.38, "C103–W76": 2.18, "O105–W76": 2.49, "O105–W80": 2.86, "O105–W81": 2.24}, "angles_deg": {"H141–H142–O105": 146, "W76–O105–H142": 69, "W80–O105–H142": 35, "W81–O105–H142": 99}, "imaginary_wavenumber_per_cm": 1357, "bonded_neighbours_Å": {"W75": "H141 1.88, 10 W at 2.63 to 3.12", "W76": "C103 2.18, C102 2.64, O105 2.49, 10 W at 2.57 to 3.30", "W77": "C100 2.28, C102 2.38, 10 W at 2.67 to 3.25", "W80": "H142 1.98, C86 2.22, 10 W at 2.66 to 3.30", "W81": "O101 2.18, O105 2.24, 10 W at 2.63 to 3.25", "W82": "O101 2.09, 10 W at 2.67 to 3.16", "C100": "O101 1.43, C102 1.45, C99 1.50, W77 2.28", "O101": "C100 1.43, W82 2.09, W81 2.18", "C102": "H109 1.09, C100 1.45, C103 1.46, W77 2.38, W76 2.64", "C103": "O105 1.42, C102 1.46, C104 1.50, W76 2.18", "O105": "H142 1.24, C103 1.42, W81 2.24, W76 2.49", "H141": "W75 1.88, W70 2.04, W71 2.09", "H142": "O105 1.24, W80 1.98"}, "bader_charges_e": {"W75": 0.24, "W76": 0.36, "W77": 0.22, "W80": 0.29, "W81": 0.46, "W82": 0.37, "C100": 0.26, "O101": -1.15, "C102": -0.24, "C103": 0.24, "O105": -1.08, "H141": -0.5, "H142": 0.17}, "work_function_eV": 3.41, "dipole_e_Å": 1.34, "other_bonds_since_the_reactants": "W70–H141 and W71–H141 formed"}, {"state": "the path's end", "is": "a minimum", "energy_eV": -0.29, "lengths_Å": {"H142–O105": 1.01, "H141–H142": 4.69, "H141–W75": 1.88, "C100–W77": 2.21, "O101–W81": 2.18, "O101–W82": 2.05, "C102–W76": 2.52, "C102–W77": 2.45, "C103–W76": 2.2, "O105–W76": 3.02, "O105–W80": 3.07, "O105–W81": 2.27}, "bonded_neighbours_Å": {"W75": "H141 1.88, 10 W at 2.61 to 3.09", "W76": "C103 2.20, C102 2.52, 10 W at 2.61 to 3.19", "W77": "C100 2.21, C102 2.45, 10 W at 2.65 to 3.27", "W80": "C86 2.26, C88 2.60, O87 2.51, 10 W at 2.66 to 3.26", "W81": "O101 2.18, O105 2.27, 10 W at 2.60 to 3.27", "W82": "O101 2.05, 10 W at 2.65 to 3.15", "C100": "O101 1.44, C102 1.46, C99 1.50, W77 2.21", "O101": "C100 1.44, W82 2.05, W81 2.18", "C102": "H109 1.09, C100 1.46, C103 1.46, W77 2.45, W76 2.52", "C103": "O105 1.46, C102 1.46, C104 1.51, W76 2.20", "O105": "H142 1.01, C103 1.46, W81 2.27", "H141": "W75 1.88, W70 2.03, W71 2.08", "H142": "O105 1.01"}, "bader_charges_e": {"W75": 0.2, "W76": 0.34, "W77": 0.27, "W80": 0.3, "W81": 0.46, "W82": 0.37, "C100": 0.22, "O101": -1.14, "C102": -0.26, "C103": 0.19, "O105": -1.14, "H141": -0.49, "H142": 0.56}, "work_function_eV": 3.38, "dipole_e_Å": 1.37, "other_bonds_since_the_reactants": "W70–H141 and W71–H141 formed"}, {"state": "the surface after the step", "is": "a minimum", "lengths_Å": {"H141–W75": 1.88}, "bonded_neighbours_Å": {"W75": "H141 1.88, 10 W at 2.62 to 3.11", "W76": "10 W at 2.62 to 3.15", "W77": "10 W at 2.65 to 3.15", "W80": "C86 2.16, O87 2.53, 10 W at 2.66 to 3.26", "W81": "10 W at 2.61 to 3.16", "W82": "10 W at 2.64 to 3.14", "H141": "W75 1.88, W70 2.04, W71 2.07"}, "bader_charges_e": {"W75": 0.19, "W76": -0.01, "W77": -0.07, "W80": 0.3, "W81": -0.07, "W82": 0.0, "H141": -0.49}, "work_function_eV": 3.62, "dipole_e_Å": 1.16, "other_bonds_since_the_reactants": "W70–H141 and W71–H141 formed"}, {"state": "the leaving gas", "is": "a molecule of C₅H₈O₂", "lengths_Å": {"H142–O105": 1.04}, "bonded_neighbours_Å": {"C100": "O101 1.25, C102 1.43, C99 1.50", "O101": "C100 1.25", "C102": "H109 1.08, C103 1.38, C100 1.43", "C103": "O105 1.31, C102 1.38, C104 1.49", "O105": "H142 1.04, C103 1.31", "H142": "O105 1.04"}, "bader_charges_e": {"C100": 0.91, "O101": -1.2, "C102": -0.05, "C103": 0.68, "O105": -1.2, "H142": 0.65}, "homo_lumo_gap_eV": {"r²SCAN+rVV10": 4.02}}], "vibrations_at_its_top": {"method": "r²SCAN+rVV10, harmonic, with imaginary wavenumbers written as negative", "moving_atoms": "C5H9O2", "zero_point_energy_less_the_reactants_eV": 0.04, "wavenumbers_per_cm": [3135, 3121, 3116, 3058, 3044, 2974, 2972, 1474, 1468, 1460, 1456, 1448, 1416, 1379, 1376, 1352, 1232, 1202, 1152, 1071, 1054, 1040, 1004, 948, 917, 898, 864, 783, 776, 680, 676, 546, 502, 480, 431, 400, 365, 298, 273, 254, 243, 227, 225, 169, 159, 140, 95, -1362]}, "positions_Å": {"saddle 2": "W70 4.68 7.63 12.68; W71 1.88 9.29 12.69; W75 4.50 10.39 12.58; W76 4.20 13.10 12.70; W77 3.97 15.87 12.64; W80 6.98 11.31 12.73; W81 6.77 14.22 12.81; W82 6.55 16.94 12.63; C99 4.87 16.93 15.81; C100 4.95 15.93 14.69; O101 6.31 15.72 14.31; C102 4.09 14.76 14.74; C103 4.47 13.36 14.85; C104 3.99 12.55 16.02; O105 5.85 13.19 14.57; H106 3.84 17.09 16.11; H107 5.30 17.89 15.50; H108 5.43 16.55 16.67; H109 3.13 14.96 15.21; H110 4.44 12.90 16.95; H111 2.91 12.61 16.09; H112 4.26 11.49 15.87; H141 3.70 9.10 13.70; H142 5.77 12.04 14.12", "the surface after the step": "W70 4.69 7.63 12.68; W71 1.87 9.28 12.70; W75 4.46 10.37 12.56; W76 4.31 13.08 12.58; W77 4.05 15.81 12.61; W80 6.91 11.41 12.78; W81 6.75 14.21 12.61; W82 6.51 16.91 12.60; H141 3.68 9.09 13.69"}}], "rates": {"about": "Rates are by transition-state theory, from each named method's energies on r²SCAN+rVV10's structures, with a value for each temperature. The spread is the range of the methods' logarithms. rev-vdW-DF2 and optB88-vdW are close kin, so their agreement shows little. Gases are ideal, with their translation, rigid rotation, symmetry number and spin. Calculated vibrations are r²SCAN+rVV10's harmonic ones, of the whole molecule and of the surface's light atoms that it engages. A small imaginary one counts as real, and any under 50 cm⁻¹ is raised to that. Every site is taken to cover 0.2 nm², to match the calculated one, to ignore its neighbours and to trap each molecule that strikes it while it's empty. Desorption follows from that by detailed balance. “At once” marks a constant over kT/h, about 10¹³ s⁻¹, where this theory fails and no spread is given. A reaction's rate is how fast an unreacted site is converted for good, if that were its only reaction. A layer's group that leaves as a molecule counts as lost only once it's in the gas. The rate includes the wait for a molecule, so it can't exceed the collisions, and methods that all reach that limit may still differ on the barrier. Tunnelling, other conformers and a weakly bound molecule's free gliding are left out, so the spread isn't the whole error. These are single steps on an ideal face, and not rates of growth.", "celsius": [150, 250, 350, 450], "gas_pressure_Pa": 10, "log10_collisions_with_a_site_per_second": [5.3, 5.2, 5.2, 5.1], "the_whole_molecule": {"vibrations": "calculated", "entropy_of_adsorption_J_per_mol_K_at_250_C_and_1_bar": -64, "desorption": {"log10_prefactor_per_second_at_250_C": 12.3, "log10_rate_constant_per_second": {"r²SCAN+rVV10": [12.9, 12.8, 12.7, 12.6], "rev-vdW-DF2": [12.8, 12.7, 12.6, 12.6], "optB88-vdW": [12.6, 12.5, 12.5, 12.4], "spread": [0.3, 0.3, 0.2, 0.2]}}, "log10_share_of_sites_taken_if_it_did_not_react": {"r²SCAN+rVV10": [-7.6, -7.6, -7.5, -7.5], "rev-vdW-DF2": [-7.5, -7.5, -7.5, -7.4], "optB88-vdW": [-7.3, -7.3, -7.3, -7.3], "spread": [0.3, 0.3, 0.2, 0.2]}}, "reactions": [{"equation": "C₅H₇O₂* + H₂ → Hacac + H*", "note": "Its path passes through a minimum at -1.24 eV in r²SCAN+rVV10, and its rate includes the wait there, with another state's vibrations standing in for that minimum's.", "vibrations": "calculated", "over_its_transition_state_from_the_bound_molecule": {"log10_prefactor_per_second_at_250_C": 10.1, "arrhenius_activation_energy_eV_at_250_C": {"r²SCAN+rVV10": 0.39, "rev-vdW-DF2": 0.48, "optB88-vdW": 0.61}, "log10_rate_constant_per_second": {"r²SCAN+rVV10": [5.5, 6.4, 7.0, 7.4], "rev-vdW-DF2": [4.3, 5.5, 6.2, 6.7], "optB88-vdW": [2.8, 4.2, 5.2, 5.9], "spread": [2.7, 2.2, 1.8, 1.5]}}, "log10_reverse_rate_constant_per_second": {"r²SCAN+rVV10": [6.7, 8.0, 8.9, 9.6], "rev-vdW-DF2": [7.2, 8.5, 9.3, 9.9], "optB88-vdW": [6.7, 8.1, 9.0, 9.6], "spread": [0.5, 0.5, 0.4, 0.3]}, "desorption_of_its_by_product": {"log10_prefactor_per_second_at_250_C": 20.6, "arrhenius_activation_energy_eV_at_250_C": {"r²SCAN+rVV10": 2.54, "rev-vdW-DF2": 2.17, "optB88-vdW": 2.18}, "log10_rate_constant_per_second": {"r²SCAN+rVV10": [-9.7, -3.9, 0.1, 2.8], "rev-vdW-DF2": [-5.3, -0.3, 3.0, 5.4], "optB88-vdW": [-5.4, -0.4, 3.0, 5.4], "spread": [4.4, 3.6, 2.9, 2.6]}}, "log10_chance_that_a_colliding_molecule_reacts_before_it_leaves": {"r²SCAN+rVV10": [-23.7, -18.3, -14.6, -12.0], "rev-vdW-DF2": [-21.0, -16.1, -12.8, -10.4], "optB88-vdW": [-21.8, -16.7, -13.3, -10.9], "spread": [2.7, 2.2, 1.8, 1.6]}, "log10_rate_per_site_per_second": {"r²SCAN+rVV10": [-22.6, -14.3, -9.5, -6.8], "rev-vdW-DF2": [-17.8, -11.0, -7.6, -5.3], "optB88-vdW": [-17.8, -11.5, -8.1, -5.7], "spread": [4.8, 3.3, 1.9, 1.5]}}]}, "notes_on_the_results": {"doubts": ["The layer is crowded, in that its weakest molecule gains 0.5 eV less than a lone one in r²SCAN+rVV10. Any one molecule's loss can relieve that, so a fast loss may only thin the layer."]}, "run_times": ["r²SCAN+rVV10 relaxation, with the learned potential PET-MAD choosing the steps, 5 runs (127 to 142 atoms): 225 to 503 s each on 16 vCPUs (AMD EPYC, Intel Xeon).", "r²SCAN+rVV10 single point, with a search for lower electronic states, 10 runs (127 to 142 atoms): 1,156 to 2,579 s each on 16 vCPUs (AMD EPYC, Intel Xeon).", "r²SCAN+rVV10 relaxation of a molecule in the DFT code, with the learned potential PET-MAD choosing the steps, 2 runs (2 to 15 atoms): 13 to 105 s each on 8 vCPUs (AMD EPYC, Intel Xeon).", "r²SCAN+rVV10 single point of a molecule in the DFT code, with a search for lower electronic states, 2 runs (2 to 15 atoms): 18 to 43 s each on 8 vCPUs (AMD EPYC).", "search for the step's paths with the learned potential PET-MAD and D3(BJ) (142 atoms): 5,190 s on 32 vCPUs (AMD EPYC).", "r²SCAN+rVV10 search for saddles and their ends in the DFT code, with the learned potential PET-MAD choosing the steps (142 atoms): 9,129 s on 16 vCPUs (Intel Xeon).", "r²SCAN+rVV10 search for saddles and their ends in the DFT code, with the learned potential PET-MAD choosing the steps, 2 runs (142 atoms): 316 to 490 s each on one H200.", "anneals by molecular dynamics, and relaxations with a learned potential, and not DFT (127 atoms): 40 s on one shared H100.", "rev-vdW-DF2 single point of a molecule in the DFT code, with a search for lower electronic states, 2 runs (2 to 15 atoms): 10 to 43 s each on 8 vCPUs (AMD EPYC).", "optB88-vdW single point of a molecule in the DFT code, with a search for lower electronic states, 2 runs (2 to 15 atoms): 10 to 40 s each on 8 vCPUs (AMD EPYC, Intel Xeon).", "RPBE single point of a molecule in the DFT code, with a search for lower electronic states, 2 runs (2 to 15 atoms): 6 to 20 s each on 8 vCPUs (AMD EPYC, Intel Xeon).", "rev-vdW-DF2 single point, with a search for lower electronic states (140 atoms): 681 s on 16 vCPUs (AMD EPYC).", "optB88-vdW single point, with a search for lower electronic states (140 atoms): 817 s on 16 vCPUs (AMD EPYC).", "RPBE single point, with a search for lower electronic states (140 atoms): 666 s on 16 vCPUs (AMD EPYC).", "rev-vdW-DF2 single points on 6 structures in the DFT code, with a search for lower electronic states (142 atoms): 4,067 s on 16 vCPUs (AMD EPYC).", "optB88-vdW single points on 6 structures in the DFT code, with a search for lower electronic states (142 atoms): 3,869 s on 16 vCPUs (AMD EPYC).", "RPBE single points on 6 structures in the DFT code, with a search for lower electronic states (142 atoms): 4,794 s on 16 vCPUs (AMD EPYC).", "r²SCAN+rVV10 force constants by finite differences in the DFT code, 7 runs (127 to 142 atoms): 387 to 5,488 s each on 16 vCPUs (AMD EPYC).", "r²SCAN+rVV10 force constants by finite differences in the DFT code, 2 runs (2 to 15 atoms): 25 to 1,173 s each on 8 vCPUs (AMD EPYC, Intel Xeon)."]}